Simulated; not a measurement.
{"formula": "Tl3BiSc2Se6", "space_group": "C2/m", "property": "electric field gradients and quadrupole couplings", "method": {"name": "r²SCAN+rVV10", "program": "dft", "known_error": "In our tests on 74 crystals, 83 quadrupole couplings of various elements lay typically 10% from the measured ones, and within 25% four times in five, though small ones can be far off."}, "notes": ["The gradients are for atoms at rest. Vzz is the tensor's principal value of largest size. A coupling is the size of eQVzz/h, for the isotope's tabulated quadrupole moment Q (Stone, IAEA, INDC(NDS)-0833, 2021, and for Bi arXiv:2503.19488). A site's number counts its element's sites in the structure's order. The gradients are calculated with harder PAW data than usual, which can change the gradients at elements other than Bi by about a tenth.", "Spin–orbit coupling is left out, which can move the gradients at and beside Tl and Bi. In our tests it moved some heavy elements' by next to nothing, and Bi's in Bi₂Se₃ by over half.", "The remaining notes are on the crystal's structure and ground state.", "Without spin–orbit coupling, the gap in r²SCAN+rVV10 of a compound of Pb, Bi or Po can be far wider than the real one, as it is in PbTe and Bi₂Te₃.", "With spin–orbit coupling a gap in r²SCAN+rVV10 is usually too narrow, so it needn't be nearer the real one than the gap without."], "structure": {"cell": {"a": 7.011, "b": 12.122, "c": 7.965, "beta": 106.99}, "sites": [["Tl", "2a", 0, 0, 0], ["Tl", "4g", 0, 0.3393, 0], ["Bi", "2d", 0, 0.5, 0.5], ["Sc", "4h", 0, 0.1673, 0.5], ["Se", "4i", 0.2125, 0, 0.6986], ["Se", "8j", 0.2443, 0.3233, 0.7031]], "relaxed_in": "r²SCAN+rVV10", "starting_structure": "a calculated one from the Alexandria database"}, "values": {"sites": {"Tl1": {"Vzz_1e21_V_per_m2": -9.48, "asymmetry": 0.31}, "Tl2": {"Vzz_1e21_V_per_m2": -7.19, "asymmetry": 0.49}, "Bi": {"Vzz_1e21_V_per_m2": -8.02, "asymmetry": 0.24, "Vzz_axis": "at 52° to its shortest bond (to Se)", "isotope": "209Bi", "quadrupole_coupling_size_MHz": 81.8, "highest_NQR_line_MHz": 13.6}, "Sc": {"Vzz_1e21_V_per_m2": 0.198, "asymmetry": 0.46, "isotope": "45Sc", "quadrupole_coupling_size_MHz": 1.05, "highest_NQR_line_MHz": 0.221}, "Se1": {"Vzz_1e21_V_per_m2": 12.5, "asymmetry": 0.19}, "Se2": {"Vzz_1e21_V_per_m2": 12.3, "asymmetry": 0.24}}}, "ground_state": {"method": "r²SCAN+rVV10", "program": "dft", "energy_above_hull_meV_per_atom": 5, "magnetic_order": "none"}, "notes_on_the_results": {"notes": ["By Löwdin's projections, Bi's p orbital along the axis of Vzz holds 0.77 electrons, and the two across it 0.75 each on average. These counts move charge from anions to cations, so they compare only between sites with like neighbours, and to about 0.03 electron. In our tests an imbalance of under 0.2 electron followed the gradient poorly."]}, "run_times": {"this_property": ["r²SCAN+rVV10 single point with electric field gradients (12 atoms, 135 k-points, 800 eV cutoff): 45 s on 16 vCPUs (Intel Xeon).", "r²SCAN+rVV10 single point (12 atoms, 135 k-points): 25 s on 16 vCPUs (Intel Xeon).", "Together these used 19 vCPU-minutes."]}}